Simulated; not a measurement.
{"formula": "Sr3Pt3Zn8", "space_group": "Immm", "property": "orbital make-up of the electronic states", "method": {"name": "r²SCAN, with Löwdin's projections of the states", "program": "our DFT code", "known_error": "In our tests on 61 crystals, our DFT code and VASP agreed within 0.05 eV on a centre and 1 point on a share nine times in ten, but another choice of orbitals often changes a share by 10 to 60% of itself, and typically moves a centre by 0.1 eV, or by 0.3 for an early metal's d and 0.7 for a metal's p."}, "notes": ["Our DFT code projects the states on free atoms' orbitals, made orthogonal by Löwdin's method, and our own script averages over energy, so counts and shares are approximate.", "A shell's centre is the mean energy of the middle 80% of its filled states, over all its element's atoms, and its marks are the means around their 10% and 90% points. Its count includes its share of the bonds, so a formally empty shell has one too.", "In our tests against measurement (in arXiv:1505.05245 and arXiv:2007.11150), r²SCAN put the d states of Zn and Cd 1.6 to 3.2 eV too high.", "Energies are from the Fermi level, and states are counted down to −12 eV, or −17 for Zn 3d. A shell may have gaps between its marks, so its centre is a mean and needn't be a level. Weight in a distant band can pull a mark far out, and the centre too.", "Densities of states are of both spins, and are converged to about 5%, except beside narrow peaks and in dips. Those at the Fermi level are averaged over about 0.1 eV, so beside a steep edge they take in its tail.", "The empty d shell of Sr is projected on for the shares, and not for the counts.", "The d shell of Sr is wide enough to take in part of the neighbours' states, so its weight at the Fermi level can be too high.", "These states are calculated without spin–orbit coupling, which would split Pt 5d."], "caution": "Some of these results are doubtful; see the notes after them.", "values": {"filled_shells": {"Pt 5d": {"electrons_per_atom": 9.5, "centre_eV": -3.06, "lower_mark_eV": -4.8, "upper_mark_eV": -1.9}, "Zn 3d": {"electrons_per_atom": 10.0, "centre_eV": -7.46, "lower_mark_eV": -7.9, "upper_mark_eV": -7.0}}, "states_at_the_fermi_level_per_eV_per_atom": 0.41, "mean_states_per_eV_per_atom_in_ranges_from_the_fermi_level": {"−1.5 to 0 eV": 0.35, "−0.3 to 0 eV": 0.41, "0 to 0.3 eV": 0.39, "0 to 1.5 eV": 0.39}, "shares_at_the_fermi_level_percent": {"Sr 4d": 28, "Pt 5d": 10, "Zn 3d": 1, "the rest": 62}, "states_at_the_fermi_level_per_eV_per_atom_of_its_element": {"Sr 4d": 0.53, "Pt 5d": 0.19, "Zn 3d": 0.008}}, "structure": {"cell": {"a": 4.364, "b": 10.356, "c": 12.748}, "sites": [["Sr", "2a", 0, 0, 0], ["Sr", "4i", 0, 0, 0.3341], ["Pt", "2d", 0.5, 0, 0.5], ["Pt", "4h", 0, 0.2538, 0.5], ["Zn", "8l", 0, 0.2837, 0.1076], ["Zn", "8l", 0, 0.3141, 0.3064]], "relaxed_in": "r²SCAN", "starting_structure": "a calculated one from the Alexandria database"}, "ground_state": {"method": "r²SCAN", "program": "our DFT code", "energy_above_hull_meV_per_atom": 78, "magnetic_order": "none"}, "notes_on_the_results": {"notes": ["Within 1.5 eV of the Fermi level the density of states, per eV and atom and averaged over about 0.1 eV, is highest (0.45) at +0.50 eV. Within 1.5 eV of the Fermi level it is lowest (0.27) at −0.90 eV.", "The rest of the states lies in shells that aren't named, such as most elements' outer s, or in no orbital, as between the atoms. At the Fermi level it is so large that the named shells are a poor description. Most metals' empty p shells aren't projected on, so their neighbours' counts and shares take in part of that weight.", "The remaining notes are on the crystal's structure and ground state.", "The crystal's relaxation moved far from the starting structure."]}, "run_times": {"this_property": ["Our DFT code, r²SCAN single point with density of states, 2 runs (14 atoms, 9×9×9 k-mesh, 16×16×16 k-mesh for the density of states): 1.9 to 2.7 min each on 16 vCPUs.", "Of these, the runs added for the analysis of the shells (methods run: r²SCAN) used 43 vCPU-minutes.", "Of these, the runs added for the analysis of the Fermi level (methods run: r²SCAN) used 30 vCPU-minutes.", "A calculation may also rest on runs that weren't added for it."]}}